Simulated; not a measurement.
{"formula": "PrB2O4Cl", "space_group": "P-1", "property": "orbital make-up of the electronic states", "method": {"name": "r²SCAN, with Löwdin's projections of the states", "program": "our DFT code", "known_error": "In our tests on 61 crystals, our DFT code and VASP agreed within 0.05 eV on a centre and 1 point on a share nine times in ten, but another choice of orbitals often changes a share by 10 to 60% of itself, and typically moves a centre by 0.1 eV, or by 0.3 for an early metal's d and 0.7 for a metal's p."}, "notes": ["Our DFT code projects the states on free atoms' orbitals, made orthogonal by Löwdin's method, and our own script averages over energy, so counts and shares are approximate.", "A shell's centre is the mean energy of the middle 80% of its filled states, over all its element's atoms, and its marks are the means around their 10% and 90% points. Its count includes its share of the bonds, so a formally empty shell has one too.", "What a shell has below the lowest energy that is counted, as in the 2s bands of N, O and F, is left out, so its count can be short.", "Energies are from the valence-band top, and states are counted down to −12 eV. A shell may have gaps between its marks, so its centre is a mean and needn't be a level. Weight in a distant band can pull a mark far out, and the centre too.", "The shares of the highest filled and the lowest empty state are means over any states that are degenerate with them. Those within 0.3 eV can differ, since a flatter band nearby can outweigh that state.", "The rest of the states lies in shells that aren't named, such as most elements' outer s, or in no orbital, as between the atoms. Most metals' empty p shells aren't projected on, so their neighbours' counts and shares take in part of that weight.", "The d shell of Pr is wide enough to take in part of the neighbours' states, so its weight in the filled states can be too high.", "The remaining notes are on the crystal's structure and ground state.", "Pr is calculated as trivalent, with its 4f electrons held in the core, so their moment and levels are left out. Its PAW file is pslibrary's, regenerated with an added f projector that was set by agreement with VASP.", "Pr's filled 4f level can really lie above the anions' bands, and narrow the gap greatly.", "The gap in r²SCAN is usually too narrow, unless a real 4f level lies inside it."], "values": {"filled_shells": {"Pr 5d": {"electrons_per_atom": 1.1, "centre_eV": -2.67, "lower_mark_eV": -5.3, "upper_mark_eV": -1.0}, "B 2p": {"electrons_per_atom": 1.1, "centre_eV": -5.35, "lower_mark_eV": -8.3, "upper_mark_eV": -2.6}, "O 2p": {"electrons_per_atom": 4.9, "centre_eV": -3.34, "lower_mark_eV": -7.6, "upper_mark_eV": -1.0}, "Cl 3p": {"electrons_per_atom": 5.5, "centre_eV": -1.11, "lower_mark_eV": -2.3, "upper_mark_eV": -0.3}}, "shares_within_0.3_eV_of_the_valence_band_top_percent": {"Cl 3p": 91, "O 2p": 7, "Pr 5d": 1, "the rest": 1}, "shares_within_0.3_eV_of_the_conduction_band_bottom_percent": {"Pr 5d": 75, "B 2p": 13, "O 2p": 4, "Cl 3p": 1, "the rest": 7}, "shares_of_the_highest_filled_state_percent": {"Cl 3p": 89, "O 2p": 9, "Pr 5d": 1, "the rest": 1}, "shares_of_the_lowest_empty_state_percent": {"Pr 5d": 62, "B 2p": 27, "O 2p": 2, "Cl 3p": 1, "the rest": 8}}, "structure": {"cell": {"a": 4.218, "b": 6.573, "c": 8.125, "alpha": 82.1, "beta": 89.05, "gamma": 72.12}, "sites": [["Pr", "2i", 0.2118, 0.0321, 0.2215], ["B", "2i", 0.1692, 0.3489, 0.8533], ["B", "2i", 0.4339, 0.4376, 0.1934], ["O", "2i", 0.0956, 0.464, 0.176], ["O", "2i", 0.163, 0.1525, 0.9206], ["O", "2i", 0.3681, 0.7639, 0.7915], ["O", "2i", 0.4823, 0.3726, 0.8175], ["Cl", "2i", 0.1463, 0.2019, 0.5424]], "relaxed_in": "r²SCAN", "starting_structure": "a measured one from the Crystallography Open Database"}, "ground_state": {"method": "r²SCAN", "program": "our DFT code", "energy_above_hull_meV_per_atom": 0, "magnetic_order_without_4f_moments": "none"}, "run_times": {"this_property": ["Our DFT code, r²SCAN single point with density of states (16 atoms, 72 k-points, 882-point k-mesh for the density of states): 38 s on 16 vCPUs (AMD EPYC)."]}}